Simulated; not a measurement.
{"formula": "Rh", "space_group": "Fm-3m", "property": "dilute substitutional solute", "of": {"solute": "V"}, "method": {"name": "r²SCAN supercell, relaxed in a fixed cell and corrected for its strain", "program": "dft", "known_error": "In pure non-magnetic metals, plain r²SCAN missed 22 measured heats of solution by 0.13 eV on average and up to 0.5, 32 changes of volume by 0.6 Å³ and up to 3.8, with transition metals' the worst, and 18 bindings with a vacancy by 0.07 eV and up to 0.2, and all three heats at saturation were 0.3 to 0.7 eV too high."}, "notes": ["One atom of V took the place of one of Rh in a supercell of 48 atoms that repeats every 9.3 Å, and the atoms were relaxed in the fixed cell.", "No site between the atoms was calculated. Each relaxation kept its starting symmetry, so a lower form with less would have been missed. Zero-point motion and the entropy of vibrations are left out."], "structure": {"cell": {"a": 3.8}, "sites": [["Rh", "4a", 0, 0, 0]], "relaxed_in": "r²SCAN", "starting_structure": "a measured one from the Crystallography Open Database"}, "values": {"replaces": "Rh", "heat_of_solution_from_its_element_eV": -1.7, "heat_of_solution_at_saturation_eV": 0.05, "change_of_volume_Å3_per_solute_atom": -1.0}, "ground_state": {"method": "r²SCAN", "program": "dft", "energy_above_hull_meV_per_atom": 0, "magnetic_order": "none"}, "notes_on_the_results": {"notes": ["Its heat of solution is −1.70 eV, counted from bcc V (space group Im-3m), so dissolving it gives off heat. At saturation the heat is 0.05 eV, with a chemical potential, counted from the element at 0 K, of −1.74 eV for V, in equilibrium with solid VRh₅ from OQMD. That heat depends on how stable solid VRh₅ really is, for which only a predicted structure was used. The higher that is, the less dissolves.", "Relaxing moves the nearest atoms: 12 Rh by 0.04 Å inwards on average. By the cell's stress and the host's bulk modulus, each atom of V would shrink the crystal by 1.0 Å³, or 7% of a mean atom's volume. The V has next to no moment."]}, "run_times": {"this_property": ["Choice of a supercell: 4 s on 16 vCPUs (AMD EPYC).", "r²SCAN single point, 3 runs (1 atom, 12,096 k-points): 37 to 44 s each on 4 vCPUs (AMD EPYC), summing to 2.0 min.", "r²SCAN single point, 2 runs (48 atoms): 62 s (3×3×3 k-mesh, spin-polarised) and 3.2 min (252 k-points) on 16 vCPUs (AMD EPYC).", "r²SCAN relaxation in a fixed cell, 4 runs (48 atoms, 3×3×3 k-mesh): from 35 s (4 steps) to 2.2 min (spin-polarised, 4 steps) on 16 vCPUs (AMD EPYC), summing to 4.8 min.", "Together these used 2.5 vCPU-hours.", "Its runs, timed or not, include those on the perfect crystal, but not any shared ones behind its elements' energies and its competing phases."]}}